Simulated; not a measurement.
{"formula": "Mg5Ag2In", "space_group": "I4/mcm", "property": "Bader charges", "method": {"name": "r²SCAN, with Bader's analysis of the density", "program": "our DFT code", "known_error": "In our tests on over 100 crystals, our DFT code's and VASP's mean charges of an element differed by 0.01 e in the median, and by about 0.3 e at most, in perchlorates, where our DFT code's match a calculation with all the electrons."}, "notes": ["Sites are numbered by element in the order of the structure's list, and are given only where an element's atoms differ by 0.05 e or more.", "A Bader charge is not an oxidation state: in a salt it's usually smaller, and in an alloy it also counts how the atoms share the space.", "Our own script averages the atoms' charges, and gives any maximum of the density on a bond between two like atoms of a non-metal or metalloid to those atoms.", "Electrons between the atoms, as in an electride, count as an atom's unless the density has a maximum there."], "values": {"mean_charges_e": {"Mg": 1.4, "Ag": -2.18, "In": -2.66}, "charges_of_unlike_sites_e": {"Mg1": 1.47, "Mg2": 1.39}, "mean_basin_volumes_Å3": {"Mg": 8.6, "Ag": 37.2, "In": 50.6}}, "structure": {"cell": {"a": 7.337, "c": 12.493}, "sites": [["Mg", "4c", 0, 0, 0], ["Mg", "16l", 0.1586, 0.6586, 0.1468], ["Ag", "8h", 0.3639, 0.8639, 0], ["In", "4a", 0, 0, 0.25]], "relaxed_in": "r²SCAN", "starting_structure": "a calculated one from the Alexandria database"}, "ground_state": {"method": "r²SCAN", "program": "our DFT code", "energy_above_hull_meV_per_atom": 49, "magnetic_order": "none"}, "run_times": {"this_property": ["Our DFT code, r²SCAN single point with Bader charges (16 atoms, 256 k-points): 23 s on 4 vCPUs (AMD EPYC)."]}}